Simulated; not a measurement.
{"formula": "Cs2LiRhI6", "space_group": "P-3m1", "property": "electric field gradients and quadrupole couplings", "method": {"name": "r²SCAN+rVV10", "program": "dft", "known_error": "In our tests on 74 crystals, 83 quadrupole couplings of various elements lay typically 10% from the measured ones, and within 25% four times in five, though small ones can be far off."}, "notes": ["The gradients are for atoms at rest. Vzz is the tensor's principal value of largest size. A coupling is the size of eQVzz/h, for the isotope's tabulated quadrupole moment Q (Stone, IAEA, INDC(NDS)-0833, 2021).", "Spin–orbit coupling is left out, which can move the gradients at and beside I. In our tests it moved some heavy elements' by next to nothing, and Bi's in Bi₂Se₃ by over half.", "The remaining notes are on the crystal's structure and ground state.", "In our tests on compounds of Rh, Ir, Pd, Pt or Au with oxygen or a halogen, the gap in r²SCAN+rVV10 was typically 30 to 50% narrower than HSE06's, which may itself be too wide.", "With spin–orbit coupling a gap in r²SCAN+rVV10 is usually too narrow, so it needn't be nearer the real one than the gap without."], "structure": {"cell": {"a": 7.974, "c": 6.839}, "sites": [["Cs", "2d", "1/3", "2/3", 0.2571], ["Li", "1a", 0, 0, 0], ["Rh", "1b", 0, 0, 0.5], ["I", "6i", 0.1607, 0.8393, 0.7262]], "relaxed_in": "r²SCAN+rVV10", "starting_structure": "a calculated one, made by putting other elements into a structure from the Materials Project or the Crystallography Open Database and relaxing it with the learned potential PET-OMat"}, "values": {"sites": {"Cs": {"Vzz_1e21_V_per_m2": 4.03, "asymmetry": 0.0, "isotope": "133Cs", "quadrupole_coupling_size_MHz": 0.334, "highest_NQR_line_MHz": 0.072}, "Li": {"Vzz_1e21_V_per_m2": 0.018, "asymmetry": 0.0, "isotope": "7Li", "quadrupole_coupling_size_MHz": 0.017, "highest_NQR_line_MHz": 0.009}, "Rh": {"Vzz_1e21_V_per_m2": 0.27, "asymmetry": 0.0}, "I": {"Vzz_1e21_V_per_m2": 56.1, "asymmetry": 0.11, "Vzz_axis": "towards a neighbouring Rh", "isotope": "127I", "quadrupole_coupling_size_MHz": 934, "highest_NQR_line_MHz": 279}}}, "ground_state": {"method": "r²SCAN+rVV10", "program": "dft", "energy_above_hull_meV_per_atom": 1, "magnetic_order": "none"}, "notes_on_the_results": {"notes": ["Among the atoms of I, Vzz lies along 3 different directions.", "By Löwdin's projections, I's p orbital along the axis of Vzz holds 1.53 electrons, and the two across it 1.88 each on average. These counts move charge from anions to cations, so they compare only between sites with like neighbours, and to about 0.03 electron. In our tests such counts followed large changes of a gradient, but not always those of about 10%."]}, "run_times": {"this_property": ["r²SCAN+rVV10 single point with electric field gradients (10 atoms, 150 k-points): 30 s on 4 vCPUs (Intel Xeon).", "r²SCAN+rVV10 single point (10 atoms, 150 k-points): 44 s on 4 vCPUs (Intel Xeon).", "Together these used 4.9 vCPU-minutes."]}}